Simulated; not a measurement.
{"formula": "K2FeF5·H2O", "space_group": "C2/c", "property": "electronic permittivity and Born charges", "method": {"name": "HSE06 perturbation theory, with the ions held, on the structure from r²SCAN+U (U = 2.5 eV on Fe), in its magnetic order", "program": "dft", "known_error": "In our tests of HSE06 on 15 magnetic insulators, beside four in which it gave no value or didn't finish, the electronic permittivity was typically 6% from the measured one, and no crystal's mean error was much over 10%, except in two compounds of Eu, whose values were 20 and 51% too high, but no tested crystal was molecular or hydrogen-bonded."}, "notes": ["The indices and the reflectance, at normal incidence, hold well below the gap and above the vibrations, and the polarisability is by Clausius and Mossotti's relation. A single permittivity is a mean over directions, and the single index and the reflectance follow from the mean electronic permittivity. The principal indices are listed lowest first, and the birefringence is their spread.", "Tensors have x along a and y in the plane of a and b, and a Born tensor is that of the atom at its site's listed position, with a row for each direction of the field. An element's sites are numbered in the structure's order.", "The structure's stability wasn't tested in HSE06.", "The remaining notes are on the crystal's structure and ground state.", "In our tests on five chlorides and bromides, the gap in r²SCAN with a U was up to 1.5 eV too narrow. We have tested no fluoride, whose gap may be several eV too narrow.", "r²SCAN+U can choose the wrong magnetic order, or give one to a crystal that really has none."], "values": {"electronic_permittivity": 2.05, "refractive_index": 1.43, "principal_refractive_indices": [1.422, 1.425, 1.452], "birefringence": 0.03, "reflectance_below_the_gap": 0.032, "electronic_polarisability_Å3_per_formula_unit": 9.25, "electronic_permittivity_tensor": [[2.04, 0, -0.04], [0, 2.03, 0], [-0.04, 0, 2.09]], "born_charges_e": [{"site": "K", "mean": 1.17, "tensor": [[1.2, -0.03, -0.02], [-0.03, 1.2, 0.06], [0.01, 0.04, 1.12]]}, {"site": "Fe", "mean": 3.1, "tensor": [[3.1, 0, -0.01], [0, 3.03, 0], [0.06, 0, 3.17]]}, {"site": "O", "mean": -1.22, "tensor": [[-0.9, 0, 0.17], [0, -1.34, 0], [0.29, 0, -1.4]]}, {"site": "H", "mean": 0.69, "tensor": [[0.5, -0.16, -0.25], [-0.23, 0.47, 0.45], [-0.37, 0.44, 1.1]]}, {"site": "F1", "mean": -1.08, "tensor": [[-0.88, 0, 0.01], [0, -1.5, 0], [0, 0, -0.88]]}, {"site": "F2", "mean": -1.17, "tensor": [[-0.85, 0.07, -0.06], [0.09, -0.88, -0.21], [-0.04, -0.15, -1.77]]}, {"site": "F3", "mean": -1.1, "tensor": [[-1.51, -0.04, 0.24], [-0.02, -0.88, -0.04], [0.22, -0.01, -0.9]]}]}, "structure": {"cell": {"a": 9.714, "b": 7.879, "c": 7.868, "beta": 97.92}, "sites": [["K", "8f", 0.2027, 0.004, 0.0381], ["Fe", "4e", 0, 0.2958, 0.25], ["O", "4e", 0, 0.5581, 0.25], ["H", "8f", 0.0293, 0.3729, 0.6564], ["F", "4e", 0, 0.0512, 0.25], ["F", "8f", 0.0793, 0.2959, 0.4911], ["F", "8f", 0.1843, 0.3063, 0.1871]], "relaxed_in": "r²SCAN+U (U = 2.5 eV on Fe)", "starting_structure": "a calculated one from the Materials Project"}, "ground_state": {"method": "r²SCAN+U", "program": "dft", "energy_above_hull_meV_per_atom": 2, "magnetic_order": "antiferromagnetic"}, "run_times": {"this_property": ["HSE06 single point (22 atoms, 8 k-points, spin-polarised): 24 s on 16 vCPUs (Intel Xeon).", "HSE06 DFPT permittivity and Born charges with their ground state (22 atoms, 8 k-points, further k-points of its own for the field's response, spin-polarised): 3.5 min on 16 vCPUs (AMD EPYC).", "Together these used 62 vCPU-minutes."]}}